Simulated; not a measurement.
{"formula": "KSnSbTe3", "space_group": "P2_1/m", "property": "Bader charges", "method": {"name": "r²SCAN+rVV10, with Bader's analysis of the density", "program": "our DFT code", "known_error": "In our tests on over 100 crystals, our DFT code's and VASP's mean charges of an element differed by 0.01 e in the median, and by about 0.3 e at most, in perchlorates, where our DFT code's match a calculation with all the electrons."}, "notes": ["Sites are numbered by element in the order of the structure's list, and are given only where an element's atoms differ by 0.05 e or more.", "A Bader charge is not an oxidation state: in a salt it's usually smaller, and in an alloy it also counts how the atoms share the space.", "Our own script averages the atoms' charges, and gives any maximum of the density on a bond between two like atoms of a non-metal or metalloid to those atoms.", "The values leave out spin–orbit coupling.", "The remaining notes are on the crystal's structure and ground state.", "Without spin–orbit coupling, a narrow gap in r²SCAN+rVV10 of a compound of Sb, Te, Hg or Tl can be too wide as well as too narrow.", "With spin–orbit coupling a gap in r²SCAN+rVV10 is usually too narrow, so it needn't be nearer the real one than the gap without."], "values": {"mean_charges_e": {"K": 0.81, "Sn": 0.47, "Sb": 0.71, "Te": -0.66}, "charges_of_unlike_sites_e": {"Te1": -0.67, "Te2": -0.62, "Te3": -0.7}, "mean_basin_volumes_Å3": {"K": 23.2, "Sn": 27.3, "Sb": 24.6, "Te": 45.9}}, "structure": {"cell": {"a": 9.112, "b": 4.369, "c": 11.526, "beta": 108.27}, "sites": [["K", "2e", 0.2283, 0.25, 0.2769], ["Sn", "2e", 0.1288, 0.25, 0.5526], ["Sb", "2e", 0.6363, 0.25, 0.1539], ["Te", "2e", 0.1103, 0.25, 0.796], ["Te", "2e", 0.6104, 0.25, 0.8925], ["Te", "2e", 0.6445, 0.25, 0.4313]], "relaxed_in": "r²SCAN+rVV10", "starting_structure": "a calculated one from the Alexandria database"}, "ground_state": {"method": "r²SCAN+rVV10", "program": "our DFT code", "energy_above_hull_meV_per_atom": 24, "magnetic_order": "none"}, "notes_on_the_results": {"notes": ["The basins leave out 2% of the cell, where the density is under 0.001 electrons per bohr³."]}, "run_times": {"this_property": ["Our DFT code, r²SCAN+rVV10 single point with Bader charges (12 atoms, 96 k-points): 16 s on 16 vCPUs (Intel Xeon)."]}}